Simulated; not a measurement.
{"formula": "Sb2Te2Se", "space_group": "R-3m", "property": "sound speeds, the Debye temperature, and rough estimates of the thermal conductivity", "method": {"name": "Christoffel's equation for sound, starting from the crystal as relaxed in BLYP", "program": "dft", "in_general": "The elastic constants, from strained cells in the ground state's own method, give the speeds and the Debye temperature. Cahill's model gives the conductivity of a glass, and Slack's formula a rough one for the crystal, with no scattering calculated and the anharmonicity guessed from Poisson's ratio. In our test on 51 measured crystals, with r²SCAN's elastic constants, Slack's was typically off by a factor of 2.6, either way. The ground state's own program gives the stresses. Our own scripts fit the elastic constants to them, and apply the published formulas."}, "caution": "Some of these results are doubtful; see the notes after them.", "structure": {"cell": {"a": 4.359, "c": 49.791}, "sites": [["Sb", "6c", 0, 0, 0.3708], ["Te", "6c", 0, 0, 0.261], ["Se", "3a", 0, 0, 0]], "relaxed_in": "BLYP", "starting_structure": "a measured one from the Crystallography Open Database"}, "values": {"longitudinal_sound_speed_of_a_polycrystal_in_km/s": null, "shear_sound_speed_of_a_polycrystal_in_km/s": null, "Debye_mean_of_the_sound_speeds_in_km/s": null, "highest_sound_speed_in_any_direction_in_km/s": null, "lowest_sound_speed_in_any_direction_in_km/s": null, "acoustic_impedance_of_a_polycrystal_in_MRayl": null, "Debye_temperature_from_the_elastic_constants_in_K": null, "least_lattice_thermal_conductivity_at_300_K_by_Cahill's_model_in_W/(m_K)": null, "lattice_thermal_conductivity_at_300_K_by_Slack's_formula_in_W/(m_K)": null}, "notes_on_the_results": {"notes": ["Sound, from the elastic constants by the DFT code's BLYP: there are no speeds to give.", "Elastic constants in GPa (atoms relaxed under strains of about 1%, x along a and y in the plane of a and b): C₁₁ = 36.7, C₁₂ = 7.5, C₁₃ = 0.0, C₃₃ = 0.1, C₄₄ = 0.0, C₁₄ = 0.0.", "No moduli are given, since the strain ε₃ costs too little to tell whether the crystal is mechanically stable."], "on_the_method": {"caveats": ["Its layers, chains or molecules are all but unbound in this functional, so its volume probably depends on where the relaxation stopped."]}}, "run_times": {"this_calculation": ["BLYP relaxation in a fixed cell for the elastic constants, 4 runs (5 atoms, 200 k-points, cell with vacuum, 4 steps): 7 to 14 s each on 16 vCPUs, summing to 39 s.", "BLYP relaxation in a fixed cell for the elastic constants (5 atoms, 200 k-points, cell with vacuum, 1 step): 9 s on 4 vCPUs (AMD EPYC).", "BLYP single point for the elastic constants (5 atoms, 200 k-points, cell with vacuum): 6 s on 4 vCPUs (AMD EPYC).", "Together these used 11 vCPU-minutes."]}}